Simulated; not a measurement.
{"formula": "Ag3Zr2F14", "space_group": "P-1", "property": "effective masses", "method": {"name": "r²SCAN without spin–orbit coupling or phonons, as the bare bands' conductivity masses, averaged over each edge's carriers at 300 K", "program": "The DFT code and BoltzTraP2 26.3.1", "known_error": "We have no test on magnets or on bands as narrow as its electrons' and holes', whose masses depend strongly on the functional, and whose real carriers often hop as small polarons."}, "notes": ["A carrier's mass is the harmonic mean over directions.", "The distance to the next band is the least at one k-point, among the states within 0.1 eV of the edge.", "The moments are held in their order, which a real crystal may have lost at 300 K. Another order, even of nearly the same energy, can halve or double a heavy mass.", "Values are capped at 50 mₑ. A heavier mass is only rough, and the interpolation's noise can make it far too light.", "The remaining notes are on the crystal's structure and ground state.", "r²SCAN can choose the wrong magnetic order, or give one to a crystal that really has none."], "caution": "Some of these results are doubtful; see the notes after them.", "structure": {"cell": {"a": 5.647, "b": 5.703, "c": 9.253, "alpha": 87.9, "beta": 88.64, "gamma": 71.9}, "sites": [["Ag", "1a", 0, 0, 0], ["Ag", "2i", 0.1832, 0.1923, 0.6073], ["Zr", "2i", 0.4051, 0.4061, 0.214], ["F", "1b", 0, 0, 0.5], ["F", "1e", 0.5, 0.5, 0], ["F", "2i", 0.1556, 0.2868, 0.126], ["F", "2i", 0.1576, 0.5098, 0.3904], ["F", "2i", 0.1699, 0.7652, 0.1729], ["F", "2i", 0.3086, 0.8982, 0.8573], ["F", "2i", 0.3588, 0.419, 0.7113], ["F", "2i", 0.4957, 0.8614, 0.618]], "relaxed_in": "r²SCAN", "starting_structure": "a calculated one from the Materials Project"}, "values": {"electron_mass_mₑ": 4.9, "electron_masses_by_direction_mₑ": {"along [1−10]": 1.9, "along [110]": 18, "along c": "over 50"}, "electron_density_of_states_mass_mₑ": 6.9, "effective_density_of_conduction_states_at_300_K_per_cm3": 4.6e+20, "distance_to_the_next_conduction_band_of_its_spin_eV": 0.05, "hole_mass_mₑ": 3.3, "hole_masses_by_direction_mₑ": {"at 10° from [111]": 1.5, "at 2° from [1−10]": 6.1, "at 10° from [11−1]": 13}, "hole_density_of_states_mass_mₑ": 6.1, "effective_density_of_valence_states_at_300_K_per_cm3": 3.8e+20, "distance_to_the_next_valence_band_of_its_spin_eV": 0.04}, "ground_state": {"method": "r²SCAN", "program": "dft", "energy_above_hull_meV_per_atom": 25, "magnetic_order": "antiferromagnetic"}, "notes_on_the_results": {"notes": ["Electrons: 1.88 mₑ along [1−10], 18.0 along [110] and 51 along c, with a harmonic mean of 4.93. Their density-of-states mass, with all bands and valleys, is 6.93 mₑ. At the edge's own wavevector, the next band of its spin lies 0.22 eV higher. Among the states within 0.1 eV of the edge, that vertical distance falls to about 0.05 eV.", "The gap of these bands, 1.01 eV, is well under HSE06's, 2.90, so their edges may be other states than the real ones, or have other shapes.", "The magnetic cell is twice as large as the crystal's primitive cell. That folds the bands, so the next band can be the same one, brought from another wavevector.", "The remaining notes are on the crystal's structure and ground state.", "The crystal's relaxation began in space group C2/m with 19 atoms in the primitive cell, and didn't keep that symmetry.", "Without a U, the gap in r²SCAN of a compound with moments on an open d shell can be several times too narrow."]}, "run_times": {"this_property": ["r²SCAN single point with band energies, 10 runs (38 atoms, 96 k-points, spin-polarised): from 54 s (bands at 2 k-points) to 2.6 min (bands at 160 k-points) on 16 vCPUs (AMD EPYC), summing to 17 min.", "BoltzTraP2, band interpolation and Boltzmann transport (38 atoms, 16 bands, 587 irreducible k-points): 7 s on 4 vCPUs (Intel Xeon).", "Together these used 4.6 vCPU-hours."]}}